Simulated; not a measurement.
{"formula": "ZrSnS3", "space_group": "Pnma", "property": "a first look at the phonon spectrum and its stability", "method": {"name": "harmonic phonons in a learned potential, starting from the crystal as relaxed in r²SCAN+rVV10", "program": "the learned potential PET-OMAD", "settings": {"potential": "PET-OMAD"}, "run_in": "PET-OMAD", "by_quantity": ["standard entropy: PET-OMAD, harmonic, on a structure that the potential relaxed and DFT didn't, at 298 K", "heat capacity: PET-OMAD, harmonic, at constant volume, on a structure that the potential relaxed and DFT didn't, at 298 K", "highest phonon at Γ without LO–TO splitting: PET-OMAD, harmonic, on a structure that the potential relaxed and DFT didn't"], "in_general": "The potential, and not DFT, relaxes the crystal. Force constants come from moving each atom in a supercell. A potential has no electric fields or spins, so the LO–TO splitting is missing. In PET-MAD, 14 of 217 non-magnetic crystals known at room temperature have imaginary modes, and nine in ten of the stable ones' entropies lie within 8% of measured ones (CRC Handbook; Robie and Hemingway, 1995). The potential gives the forces, and no DFT is run. Our own scripts relax the crystal, and find the force constants and frequencies at the calculated wavevectors. phonopy interpolates, and the scripts sum over its modes.", "caveats": ["The potential has no electric fields, so a polar insulator's LO–TO splitting is missing, and the top of its spectrum may be too low. PET-OMAD learned no dispersion forces, so the low modes that move whole layers, chains or molecules are unsure."]}, "notes": ["Harmonic phonons in the learned potential PET-OMAD, which learned PBEsol, from moving each atom in a supercell at least 7 Å across. The potential itself relaxed the crystal, to 23.11 Å³ per atom, and every value here is for that structure, which DFT didn't relax. The potential has no electric fields, so a polar insulator's LO–TO splitting is missing, and the top of its spectrum may be too low. PET-OMAD learned no dispersion forces, so the low modes that move whole layers, chains or molecules are unsure.", "Dispersion: every mode's frequency in cm⁻¹ along three lines from Γ, in the reciprocal axes of the conventional cell, up to the wave that doubles the primitive cell. A point with * is interpolated. On a superlattice under 10 Å across, a low mode with * can be off by half or more, as one was in HfVGe."], "caution": "Some of these results are doubtful; see the notes after them.", "values": {"has_no_imaginary_phonon_by_a_learned_potential": true, "lowest_optical_phonon_at_Γ_(negative_if_imaginary)_by_a_learned_potential_in_cm⁻¹": 29, "highest_phonon_at_Γ_without_the_LO_shift_by_a_learned_potential_in_cm⁻¹": 329, "lowest_phonon_among_the_waves_that_double_the_cell_(negative_if_imaginary)_by_a_learned_potential_in_cm⁻¹": 20, "most_imaginary_phonon_(negative_or_0_if_there_is_none)_by_a_learned_potential_in_cm⁻¹": 0, "top_of_the_phonon_spectrum_by_a_learned_potential_in_cm⁻¹": 332, "mean_phonon_frequency_by_a_learned_potential_in_cm⁻¹": 184, "ratio_of_the_lowest_phonon_gap's_upper_edge_to_its_lower_(1_if_there_is_no_gap)_by_a_learned_potential": 1, "zero-point_energy_by_a_learned_potential_in_meV_per_atom": 34.2, "vibrational_entropy_at_298_K_by_a_learned_potential_in_J/(K·mol_of_atoms)": 33.7, "harmonic_heat_capacity_at_298_K_by_a_learned_potential_in_J/(K·mol_of_atoms)": 23.0}, "structure": {"cell": {"a": 9.303, "b": 3.728, "c": 13.83}, "sites": [["Zr", "4c", 0.1622, 0.25, 0.0484], ["Sn", "4c", 0.0445, 0.25, 0.6715], ["S", "4c", 0.0113, 0.25, 0.8921], ["S", "4c", 0.1702, 0.25, 0.4928], ["S", "4c", 0.2719, 0.25, 0.2167]], "relaxed_in": "r²SCAN+rVV10", "starting_structure": "a measured one from the Crystallography Open Database"}, "notes_on_the_results": {"notes": ["Stability: no mode is imaginary at the wavevectors that were calculated. Between them the interpolation dips to 14i cm⁻¹ in a few modes, which is probably its own error. A weak instability to a uniform strain can be missed.", "At Γ the optical modes are at 29, 29, 41, 43, 48 (×2), 50, 63, 63, 64, 67, 69, 73, 74, 81, 82, 82, 113, 113, 151, 153, 168, 171, 182, 186, 188, 188, 195, 204, 214, 216, 218, 218, 229, 231, 234, 234, 242, 242, 242, 250, 253, 255, 264, 277, 278, 286, 287, 294, 302, 303, 307, 308, 309, 315, 320 and 329 cm⁻¹. The whole spectrum's top is 332 cm⁻¹.", "On the zone's boundary, where a wave doubles the cell, the lowest mode at each point is 20 cm⁻¹ at q = (0, 0, 1/2), 29 cm⁻¹ at q = (1/2, 0, 0), 30 cm⁻¹ at q = (1/2, 0, 1/2), 46 cm⁻¹ at q = (0, 1/2, 1/2), 46 cm⁻¹ at q = (0, 1/2, 0), 48 cm⁻¹ at q = (1/2, 1/2, 0) and 48 cm⁻¹ at q = (1/2, 1/2, 1/2). The softest has 40% of its kinetic energy on Sn, 30% on S and 30% on Zr, and moves the atoms mostly along b. Here q is in the reciprocal axes of the conventional cell.", "The spectrum has no gap wider than 6 cm⁻¹.", "The mean frequency is 184 cm⁻¹. By element it is 148 for Zr, 84 for Sn and 229 for S. At 298 K the root-mean-square displacement along one axis, averaged over all directions, is 0.179 Å for Zr, 0.243 Å for Sn and 0.187 Å for S. No displacement here counts as a value, and each may be far off, since they rest on the longest waves, which the interpolation makes too soft.", "The zero-point energy is 34.2 meV per atom, and the vibrational free energy, with it, is −21 meV per atom at 298 K, −155 at 600 K and −392 at 1000 K. At 298 K the entropy is 33.7 and the heat capacity at constant volume 23.0 J/(K·mol of atoms), which is 92% of 3R. These leave out anharmonicity, thermal expansion and any part of the electrons or spins.", "Along (ζ, 0, 0), ζ = 0: 0 (×3), 29, 29, 41, 43, 48 (×2), 50, 63, 63, 64, 67, 69, 73, 74, 81, 82 (×2), 113, 113, 151, 153, 168, 171, 182, 186, 188, 188, 195, 204, 214, 216, 218, 218, 229, 231, 234, 234, 242, 242, 242, 250, 253, 255, 264, 277, 278, 286, 287, 294, 302, 303, 307, 308, 309, 315, 320, 329; ζ = 1/4*: 10i, 21, 22, 29, 33, 42, 46, 47, 48, 51, 59, 65, 68, 68, 69, 71, 77, 77, 81, 81, 111, 116, 150, 151, 170, 172, 185, 186, 186, 187, 194, 201, 214, 216, 217, 218, 234, 235, 236, 239, 241, 241, 249, 252, 254, 256, 266, 276, 283, 284, 292, 292, 300, 302, 309, 309, 313, 316, 326, 330; ζ = 1/2: 29 (×2), 35 (×2), 36 (×2), 45 (×2), 49 (×2), 62 (×2), 68 (×2), 69 (×2), 77 (×2), 80 (×2), 114 (×2), 149 (×2), 173 (×2), 184 (×2), 190 (×2), 194 (×2), 215 (×2), 217 (×2), 237 (×2), 239 (×2), 240 (×2), 252 (×2), 260 (×2), 271 (×2), 288 (×2), 290 (×2), 305 (×2), 310 (×2), 320 (×2), 325 (×2).", "Along (0, ζ, 0), ζ = 0: as above; ζ = 1/4*: 25, 27, 30, 33, 36, 49, 58, 62, 73, 75, 75, 78, 84, 86, 91, 94, 103, 106, 132, 133, 148, 150, 154, 155, 179, 181, 187, 195, 209, 214, 215, 220, 222, 225, 225, 230, 234, 235, 238, 239, 243, 244, 246, 246, 259, 260, 263, 268, 279, 280, 285, 289, 289, 290, 295, 298, 302, 303, 304, 312; ζ = 1/2: 46 (×2), 51 (×2), 70 (×2), 75 (×2), 77 (×2), 79 (×2), 84 (×2), 89 (×2), 117 (×2), 119 (×2), 170 (×2), 170 (×2), 181 (×2), 183 (×2), 204 (×2), 218 (×2), 231 (×2), 236 (×2), 239 (×2), 242 (×2), 248 (×2), 255 (×2), 264 (×2), 268 (×2), 276 (×2), 277 (×2), 295 (×2), 301 (×2), 312 (×2), 314 (×2).", "Along (0, 0, ζ), ζ = 0: as above; ζ = 1/4*: 11, 11, 20, 27, 27, 41, 43, 46, 48, 50, 59, 60, 68, 69 (×2), 74, 76, 81, 82, 82, 114, 114, 151, 153, 169, 170, 184, 187, 188, 188, 197, 203, 214, 215, 218, 218, 230, 231, 234, 234, 242, 242, 243, 249, 253, 255, 265, 275, 279, 283, 290, 294, 303, 304, 306, 310, 311, 319, 319, 330; ζ = 1/2: 20 (×2), 21 (×2), 35 (×2), 43 (×2), 49 (×2), 58 (×2), 68 (×2), 73 (×2), 79 (×2), 82 (×2), 115 (×2), 152 (×2), 169 (×2), 187 (×2), 188 (×2), 200 (×2), 215 (×2), 218 (×2), 231 (×2), 234 (×2), 242 (×2), 247 (×2), 254 (×2), 269 (×2), 280 (×2), 293 (×2), 304 (×2), 310 (×2), 314 (×2), 326 (×2)."], "on_the_method": {"caveats": ["Stability: no mode is imaginary at the wavevectors that were calculated. Between them the interpolation dips to 14i cm⁻¹ in a few modes, which is probably its own error."]}}, "run_times": {"this_calculation": ["The learned potential PET-OMAD, relaxation, and finite-displacement phonons in a supercell (160 atoms, 120 displacements): 42 s on 4 vCPUs (AMD EPYC).", "phonopy, phonon spectrum and thermal properties from given force constants (20 atoms): 2 s on 4 vCPUs (AMD EPYC).", "phonopy, phonon dispersion from given force constants (20 atoms): 1 s on 4 vCPUs (AMD EPYC).", "Together these used 3.0 vCPU-minutes."]}}